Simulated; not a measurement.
{"formula": "CaMgCu4", "space_group": "F-43m", "property": "electric field gradients and quadrupole couplings", "method": {"name": "r²SCAN", "program": "dft", "known_error": "In our tests on 74 crystals, 83 quadrupole couplings of various elements lay typically 10% from the measured ones, and within 25% four times in five, though small ones can be far off."}, "notes": ["The gradients are for atoms at rest. Vzz is the tensor's principal value of largest size. A coupling is the size of eQVzz/h, for the isotope's tabulated quadrupole moment Q (Stone, IAEA, INDC(NDS)-0833, 2021)."], "values": {"sites": {"Ca": {"Vzz_1e21_V_per_m2": 0.0}, "Mg": {"Vzz_1e21_V_per_m2": 0.0}, "Cu": {"Vzz_1e21_V_per_m2": -4.6, "asymmetry": 0.0, "Vzz_axis": "along ⟨111⟩", "isotope": "63Cu", "quadrupole_coupling_size_MHz": 24.5, "highest_NQR_line_MHz": 12.2}}}, "structure": {"cell": {"a": 7.185}, "sites": [["Ca", "4a", 0, 0, 0], ["Mg", "4c", 0.25, 0.25, 0.25], ["Cu", "16e", 0.6239, 0.6239, 0.6239]], "relaxed_in": "r²SCAN", "starting_structure": "a calculated one, made by putting other elements into a structure from the Materials Project or the Crystallography Open Database and relaxing it with the learned potential PET-OMat"}, "ground_state": {"method": "r²SCAN", "program": "dft", "energy_above_hull_meV_per_atom": 0, "magnetic_order": "none"}, "notes_on_the_results": {"notes": ["Among the atoms of Cu, Vzz lies along 4 different directions.", "By Löwdin's projections, Cu's d orbitals hold 9.79 electrons, and dxy + dx²−y² − (dxz + dyz)/2 − dz² is +0.01, with z along the axis of Vzz. These counts move charge from anions to cations, so they compare only between sites with like neighbours, and to about 0.03 electron. A positive imbalance makes Vzz more positive, but uneven p orbitals, which aren't counted, often outweigh it."]}, "run_times": {"this_property": ["r²SCAN single point with electric field gradients, 2 runs (6 atoms): 13 s (2,000 k-points) and 26 s (16×16×16 k-mesh) on 4 vCPUs (AMD EPYC).", "r²SCAN single point (6 atoms, 1,024 k-points): 11 s on 4 vCPUs (AMD EPYC).", "Together these used 3.3 vCPU-minutes."]}}